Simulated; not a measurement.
{"formula": "CoO", "space_group": "Fm-3m", "property": "relaxed structure and ground state", "method": {"name": "r²SCAN0", "program": "dft", "in_general": "The crystal is relaxed with density functional theory in a plane-wave PAW code, using r²SCAN0, a hybrid of r²SCAN with a quarter of exact exchange, with spin. DFT starts from a learned potential's guess (PET-MAD or PET-OMat) where that lies near the starting structure, and from the starting structure too where the guess goes far. A few collinear magnetic orders are tried wherever a moment survives, and the relaxation keeps the starting symmetry unless such an order lowers it. All this is at 0 K, for perfectly ordered crystals, without zero-point energy, spin–orbit coupling, a Hubbard U or long-range dispersion forces. Here r²SCAN relaxes each crystal first and searches its magnetic orders. r²SCAN0 then relaxes it again on a coarser k-mesh, and its energy is corrected to the usual mesh by the change that r²SCAN shows between the two. In HSE06, where we tested it, that leaves an error of about 2 meV per atom in an insulator, and up to 20 in a metal. Where both functionals give a crystal no moments and a gap of over 0.15 eV, and r²SCAN shows that the coarser mesh displaces its structure, that is corrected in the same way.", "caveats": ["The hcp Co that was compared keeps the crystal's symmetry. In our tests in HSE06, a state of its d orbitals with lower symmetry lay up to 0.11 eV per atom below that, though still above fcc Co."]}, "notes": ["The hcp Co that was compared keeps the crystal's symmetry. In our tests in HSE06, a state of its d orbitals with lower symmetry lay up to 0.11 eV per atom below that, though still above fcc Co."], "structure": {"cell": {"a": 4.235}, "sites": [["Co", "4a", 0, 0, 0], ["O", "4b", 0.5, 0.5, 0.5]], "relaxed_in": "r²SCAN0", "starting_structure": "a measured one from the Crystallography Open Database", "before_relaxation": {"space_group": "Fm-3m", "cell": {"a": 4.263}, "sites": [["Co", "4a", 0, 0, 0], ["O", "4b", 0.5, 0.5, 0.5]]}}, "values": {"volume_Å3_per_atom": 9.49, "density_g_per_cm3": 6.55, "formation_energy_eV_per_atom": -1.812, "band_gap_eV": 4.82, "least_direct_gap_eV": 5.78, "magnetic_order": "antiferromagnetic", "net_spin_moment_μB_per_formula_unit": 0.0, "largest_atomic_spin_moment_μB": 2.64}, "measured": ["Measured at an unlisted temperature: a = 4.263 Å (Sasaki et al., Proceedings of the Japan Academy Series B, 1979; COD 1533087). The relaxed volume is 2.0% smaller."], "notes_on_the_results": {"notes": ["Relaxed CoO: space group Fm-3m, 2 atoms in the primitive cell, 9.49 Å³ per atom, 6.55 g/cm³", "Neighbours: Co has 6 O at 2.12 Å [CoO₆ octahedron]. O has 6 Co at 2.12 Å. The shortest Co–Co distance is 2.99 Å.", "Formation energy: −1.812 eV per atom, from hcp Co (space group P6_3/mmc, antiferromagnetic in the lowest state that our search found in r²SCAN0, unlike the real metal) and O₂ molecules.", "Magnetism: antiferromagnetic, with no net moment. Spins are opposed in half of the Co–Co pairs at 2.99 Å and in all at 4.23 Å. The spins form alternating (111) layers, 2.4 Å apart. The pairs that O bridges at over 140° are Co–O–Co at 4.23 Å (180°), all opposed. The moments within atomic spheres, whose radii are about 0.4 of each atom's shortest bond and so grow with it, are Co ±2.64 μB. r²SCAN searched the magnetic orders from 15 collinear starts, and its best with opposed spins was then relaxed in r²SCAN0, as were parallel spins. In r²SCAN0 it lies 52 meV per Co below them.", "This order strains the crystal by up to 0.5%, which is averaged out in the structure above.", "r²SCAN had relaxed the crystal to 9.46 Å³ per atom.", "Band gap (r²SCAN0): 4.82 eV, indirect. The least direct gap is 5.78 eV. That is in the zone of the magnetic cell, which is twice as large as the crystal's primitive cell and folds its bands. On this structure r²SCAN's gap is 0.87 eV, and its least direct gap is 1.42 eV."]}, "run_times": {"this_calculation": ["r²SCAN single point, 25 runs: from 1 s (2 atoms, 432 k-points, spin-polarised) to 97 s (4 atoms, 1,323 k-points, spin-polarised) on 4 vCPUs (Intel Xeon), summing to 6.4 min.", "r²SCAN single point (2 atoms, 22×22×22 k-mesh, spin-polarised): 26 s on 16 vCPUs (AMD EPYC).", "r²SCAN relaxation, 3 runs (2 atoms, spin-polarised): from 12 s (17×17×17 k-mesh, 5 steps) to 3.4 min (17×17×17 k-mesh, 10 steps) on 4 vCPUs (Intel Xeon), summing to 4.0 min.", "r²SCAN relaxation, 2 runs (spin-polarised): 10 s (4 atoms, 500 k-points, 5 steps) and 88 s (2 atoms, 23×23×23 k-mesh, 4 steps) on 16 vCPUs (Intel Xeon).", "r²SCAN relaxation, with its SCF unconverged (4 atoms, 500 k-points, spin-polarised): 17 s on 4 vCPUs (Intel Xeon).", "r²SCAN0 single point, 5 runs (spin-polarised): from 9 s (4 atoms, 196 k-points) to 2.9 min (4 atoms, 256 k-points) on 16 vCPUs (Intel Xeon), summing to 4.4 min.", "PBEsol+U single point, 5 runs (spin-polarised): from 2 s to 8 s (both of those: 4 atoms, 64 k-points) on 4 vCPUs (Intel Xeon), summing to 22 s.", "PBEsol+U search for the lowest filling of the orbitals, 2 runs (spin-polarised, light settings): 4 s (2 atoms, 5×5×5 k-mesh) and 7 s (4 atoms, 64 k-points) on 4 vCPUs (Intel Xeon).", "r²SCAN0 relaxation, 2 runs (spin-polarised): 55 s (4 atoms, 256 k-points, 4 steps) and 6.0 min (2 atoms, 8×8×8 k-mesh, 6 steps) on 16 vCPUs (Intel Xeon).", "r²SCAN single point with band energies, 3 runs (4 atoms, 1,323 k-points, spin-polarised): from 75 s (bands at 15 k-points) to 1.9 min (bands at 302 k-points) on 4 vCPUs (Intel Xeon), summing to 4.5 min.", "r²SCAN0 single point with band energies (4 atoms, 196 k-points, bands at 2 k-points, spin-polarised): 14 s on 16 vCPUs (Intel Xeon).", "Together these used 4.7 vCPU-hours."]}}